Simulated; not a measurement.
{"material": "A free film of polar orthorhombic (Pca2₁) Hf0.5Zr0.5O2 with (010) faces, 8 layers of cations thick, at its crystal's own lattice, with 2 × (H2O taken up) on each face of the cell", "series": ["A free film of polar orthorhombic (Pca2₁) Hf0.5Zr0.5O2 with (010) faces, 8 layers of cations thick, at its crystal's own lattice, with both faces ended alike. What changes is the ending.", "A free film of polar orthorhombic (Pca2₁) Hf0.5Zr0.5O2 with (010) faces, at its crystal's own lattice, with 2 × (H2O taken up) on each face of the cell. What changes is the thickness.", "A free film of a compound in the phase polar orthorhombic (Pca2₁) with (010) faces, 8 layers of cations thick, at its crystal's own lattice, with 2 × (H2O taken up) on each face of the cell. What changes is the compound.", "A free film of Hf0.5Zr0.5O2 with faces that come from the fluorite cube's {100}, 8 layers of cations thick, at its crystal's own lattice, with 2 × (H2O taken up) on each face of the cell. What changes is the phase and its face."], "method": "Plane-wave PAW DFT in VASP 6.6.1, with static nuclei and a 600 eV cutoff, on a neutral periodic film of Zr8Hf8O36H8 with 14 Å of vacuum and a dipole correction. It was cut from the crystal's r²SCAN+rVV10 structure (indexed on a cell of 5.248, 5.039 and 5.061 Å at 90.0°, 90.2° and 90.0°), with a face of 5.061 × 5.248 Å at 90.2°. Hf and Zr fill alternate planes, which cross the film. Energies are on a 2×2 k-mesh that is shifted off Γ. Levels are on a 2×2 one with Γ, which can miss a band's edge, and so are HSE06's energies, as differences from r²SCAN+rVV10's. One-shot HSE06 is HSE06's energy and levels on r²SCAN+rVV10's orbitals, without self-consistency. There is no vibrational energy, substrate or electrode. The learned potential PET-MAD, with an electrostatic term of ours, relaxed 543 arrangements of a face on 1 cut of the crystal, with the inside held, and then 48 whole films. It also relaxed 10 starts made from the forms that like films take at another thickness or strain, in a smaller cell or in a like compound, or from its own with Hf and Zr exchanged. This film comes from such a start. With steps from PET-MAD, r²SCAN+rVV10 relaxed 6 structures, and this is the lowest that keeps the phase. The others ended +0.05, +0.06, +0.12, +0.16 and +0.19 eV from it. No larger cell was searched, and no other phase unless this film or a like one fell into it. Every atom was free, with no symmetry. The other functionals' values are single points on that structure and on its crystal's. By our own marks, a film keeps its phase if at most a twentieth of its middle layers' bonds break, as few are new, and as vectors they lie within 0.35 Å of the crystal's on average. A bond that moves by over 1.2 Å counts as broken.", "known_errors": ["r²SCAN+rVV10's adsorption energies of water, with no vibrations, against 10 heats measured on oxides' powders: 39% off on average (our mark is 25%), and 10 are too large in size; the changes between them are 59% off (mark 50%), and 26 of 33 go the right way. This missed our marks.", "r²SCAN+rVV10's adsorption energies of water and ammonia, with no vibrations, against 6 from thermal desorption off single faces of TiO2 and MgO: 24% off on average (our mark is 25%), and 5 are too large in size; the changes between them are 40% off (mark 50%), and 6 of 6 go the right way. This met our marks.", "r²SCAN+rVV10's surface energies with water, against 7 measured on powders: 62% off on average (our mark is 25%), and 0 are too large in size; the changes between them are 92% off (mark 50%), and 13 of 17 go the right way. This missed our marks.", "The crystals' ionisation energies in HSE06, one-shot or self-consistent, against 9 from photoemission on oxides and GaN: 7% off on average (our mark is 10%), and 3 are too large in size; the changes between them are 71% off (mark 50%), and 24 of 27 go the right way. This missed our marks.", "A search with twice the effort, from another seed, found a lower form, by over 0.02 J/m², in 3 of 34 films with an ending or moved ions that keep their phase. The largest gain was 0.09 J/m², or 8% of their mean surface energy.", "The records give the forms so found, but a film with no such start may have missed as much.", "With hydrogen on the faces, the levels depend on which of several nearly tied arrangements is lowest. In 33 of our first 94 watered films with several forms, those within 0.1 eV of each other differed by over 0.5 eV in the vacuum's step, and by up to 1.9 eV, or 30% of an ionisation energy.", "In PBEsol, Quantum ESPRESSO's energies for each area differ from VASP's by 1.1% on average, in 82 of our bare films.", "On average over the 306 of our bare Hf0.5Zr0.5O2 films that had both, one-shot HSE06 differs from self-consistent HSE06 by 0.2% in the energy for each area, +0.05 eV (+0.6%) in the ionisation energy and +0.13 eV (+2.4%) in the gap."], "doubts": ["Some of these results are doubtful; see the notes after them."], "thickness_at_the_crystal's_density_nm": 2.02, "r²SCAN+rVV10_phase": "Of the 68 bonds that its middle has as cut, it has broken 0, and it has made 0 new. As vectors they lie 0.02 Å from the crystal's. The coordination there is 6.8. So it keeps its phase.", "energies": {"about": "The film's energy over that of its crystal and the gases, for the area of its two faces, so it's their mean. The cell takes up 4 H2O, as free molecules at 0 K.", "surface_energy_J_per_m2": {"r²SCAN+rVV10": -0.133, "r²SCAN": -0.174, "PBEsol": -0.187, "LDA": -0.476, "one-shot HSE06": -0.06, "HSE06": -0.065}, "the_compound's_usual_phase": "monoclinic (P2₁/c)", "the_film's_energy_over_that_phase's_crystal_and_the_gases_meV_per_cation": {"r²SCAN+rVV10": 11.2, "r²SCAN": 18.5, "PBEsol": 16.4, "LDA": -55.2, "one-shot HSE06": 53.6, "HSE06": 53.1}, "its_own_crystal's_part_of_that_meV_per_cation": {"r²SCAN+rVV10": 38.7, "r²SCAN": 54.6, "PBEsol": 55.2, "LDA": 43.3, "one-shot HSE06": 66.1, "HSE06": 66.5}, "coverage": "7.53 × (H2O taken up) per nm²", "energy_of_the_change_from_the_bare_film_eV": {"for": "each (H2O taken up)", "r²SCAN+rVV10": -1.935, "r²SCAN": -1.771, "PBEsol": -1.652, "LDA": -2.071, "one-shot HSE06": -1.569, "HSE06": -1.569, "methods_agree_on_the_sign": "yes"}}, "r²SCAN+rVV10_stress": {"about": "The film's stress beyond its crystal's, as the mean of its two faces. It's positive where a face would shrink, and x is along the cell's first axis.", "surface_stress_N_per_m": {"xx": -1.12, "yy": -1.57, "xy": -0.13}}, "r²SCAN+rVV10_polarisation": {"cations'_mean_shift_against_the_anions_along_x_y_and_the_normal_A": {"in_the_crystal": [-0.288, 0.015, 0.0], "in_the_film's_middle": [-0.295, 0.014, 0.0]}, "about_that_shift": "The film's is the crystal's, plus the mean change in each middle cation's offset from the centre of the 8 anions that are its nearest in the unstrained crystal.", "that_shift_in_the_middle_along_the_crystal's_as_percent_of_it": 102}, "levels_eV": {"the_top's_vacuum_over_the_bottom's": {"r²SCAN+rVV10": 0.0, "r²SCAN": 0.0, "PBEsol": 0.0, "LDA": 0.0, "HSE06": 0.0}, "about_the_edges": "Against the vacuum beside each face. The film's own edges are its last filled and first empty levels, wherever in the film they lie. The crystal's edges are those of the bulk, placed by the mean potential at the middle layers' cations, so they leave out surface states and confinement.", "the_film's_own_edges": {"r²SCAN+rVV10": {"top": {"ionisation_energy": 7.23, "electron_affinity": 2.64}, "bottom": {"ionisation_energy": 7.23, "electron_affinity": 2.64}, "gap": 4.59}, "one-shot HSE06": {"top": {"ionisation_energy": 7.98, "electron_affinity": 2.17}, "bottom": {"ionisation_energy": 7.99, "electron_affinity": 2.17}, "gap": 5.82}, "HSE06": {"top": {"ionisation_energy": 8.02, "electron_affinity": 2.29}, "bottom": {"ionisation_energy": 8.02, "electron_affinity": 2.29}, "gap": 5.73}}, "the_crystal's_edges": {"r²SCAN+rVV10": {"top": {"ionisation_energy": 7.2, "electron_affinity": 2.63}, "bottom": {"ionisation_energy": 7.2, "electron_affinity": 2.63}, "gap": 4.57}, "one-shot HSE06": {"top": {"ionisation_energy": 7.95, "electron_affinity": 2.16}, "bottom": {"ionisation_energy": 7.95, "electron_affinity": 2.16}, "gap": 5.8}, "HSE06": {"top": {"ionisation_energy": 7.99, "electron_affinity": 2.28}, "bottom": {"ionisation_energy": 7.99, "electron_affinity": 2.28}, "gap": 5.71}}, "change_in_the_crystal's_ionisation_energy_from_the_bare_film_as_the_faces'_mean": {"r²SCAN+rVV10": -0.48, "one-shot HSE06": -0.48, "HSE06": -0.44, "methods_agree_on_the_sign": "yes"}}, "r²SCAN+rVV10_structure": {"about": "Coordinations are Hoppe's effective ones, with their weighted bond lengths. An anion's charge is Bader's, with its hydrogens'. A face's anions are those down to 1.2 Å under its outer layer of cations.", "space_group_within_0.05_A": "Pc", "its_cut_leaves_two_like_faces": true, "the_crystal": {"coordination": 6.8, "bond_A": 2.139, "bader_charge_e": 2.67, "anions": ["4 O on 3 cations at 2.11 Å, -1.33 e", "4 O on 4 cations at 2.18 Å, -1.34 e"]}, "layers_of_cations_from_the_top": {"coordination": [6.8, 6.8, 6.8, 6.8, 6.8, 6.8, 6.8, 6.8], "bond_A": [2.129, 2.141, 2.141, 2.14, 2.14, 2.141, 2.141, 2.129], "bader_charge_e": [2.68, 2.67, 2.67, 2.67, 2.67, 2.67, 2.67, 2.68]}, "spacings_between_them_A": [2.312, 2.695, 2.34, 2.696, 2.34, 2.695, 2.312], "their_changes_from_the_crystal's_percent": [-1.4, 0.0, -0.2, 0.0, -0.2, 0.0, -1.4], "each_face's_anions_and_any_foreign_ones_inside": {"top": ["2 O on 4 cations at 2.17 Å, -1.34 e", "2 OH on 1 cation at 2.00 Å, -0.66 e", "2 OH on 2 cations at 2.16 Å, -0.68 e"], "bottom": ["2 O on 4 cations at 2.17 Å, -1.34 e", "2 OH on 1 cation at 2.00 Å, -0.66 e", "2 OH on 2 cations at 2.16 Å, -0.68 e"]}, "cell_A": [[5.061, 0.0, 0.0], [-0.019, 5.248, 0.0], [0.0, 0.0, 35.5]], "fractional_positions": {"H": "0.9606 0.1964 0.8031; 0.4528 0.3080 0.8029; 0.3241 0.9098 0.7960; 0.8247 0.5798 0.7950; 0.8246 0.0796 0.2050; 0.3242 0.4092 0.2040; 0.4528 0.8075 0.1971; 0.9605 0.6961 0.1969", "O": "0.7877 0.1250 0.7967; 0.2833 0.3798 0.7957; 0.3507 0.8805 0.7695; 0.8529 0.6200 0.7689; 0.4932 0.2686 0.7187; 0.9964 0.2399 0.7186; 0.9915 0.7612 0.7064; 0.4881 0.7476 0.7063; 0.6149 0.1272 0.6531; 0.1173 0.3708 0.6523; 0.1183 0.8703 0.6314; 0.6155 0.6275 0.6307; 0.4966 0.2684 0.5767; 0.0001 0.2386 0.5767; 0.9998 0.7382 0.5652; 0.4964 0.7688 0.5652; 0.6108 0.1295 0.5107; 0.1133 0.3671 0.5099; 0.1133 0.8670 0.4901; 0.6107 0.6295 0.4893; 0.4963 0.2687 0.4348; 0.9997 0.2381 0.4348; 0.0000 0.7385 0.4233; 0.4965 0.7683 0.4233; 0.6154 0.1273 0.3693; 0.1182 0.3702 0.3686; 0.1173 0.8706 0.3477; 0.6148 0.6270 0.3469; 0.4880 0.2473 0.2937; 0.9915 0.2609 0.2936; 0.9964 0.7396 0.2814; 0.4932 0.7683 0.2813; 0.8529 0.1197 0.2311; 0.3507 0.3802 0.2305; 0.2833 0.8794 0.2043; 0.7876 0.6247 0.2033", "Zr": "0.7385 0.9772 0.7453; 0.7454 0.4732 0.6797; 0.7483 0.9717 0.6041; 0.7478 0.4716 0.5378; 0.7477 0.9716 0.4622; 0.7482 0.4715 0.3959; 0.7453 0.9730 0.3203; 0.7385 0.4769 0.2547", "Hf": "0.2365 0.5316 0.7445; 0.2459 0.0354 0.6799; 0.2481 0.5361 0.6037; 0.2474 0.0356 0.5382; 0.2473 0.5356 0.4619; 0.2480 0.0359 0.3963; 0.2459 0.5352 0.3201; 0.2364 0.0312 0.2554"}}, "notes_on_the_results": {"doubts": ["The bare film that its change counts from is only metastable, 0.12 J/m² over one that has left the phase, in r²SCAN+rVV10."]}, "run_times": ["a crystal's r²SCAN+rVV10 relaxation in VASP, with steps from PET-MAD, 2 runs (12 atoms): 255 to 281 s each on 16 vCPUs (AMD EPYC, Intel Xeon).", "a search of the faces with the learned potential PET-MAD, 5 runs (48 to 60 atoms): 128 to 380 s each on 16 vCPUs (AMD EPYC, Intel Xeon).", "a film's r²SCAN+rVV10 relaxation in VASP, with steps from PET-MAD, 9 runs (48 to 60 atoms): 415 to 1,123 s each on 16 vCPUs (AMD EPYC, Intel Xeon).", "relaxations with the learned potential PET-MAD, 10 runs (48 to 60 atoms): 25 to 80 s each on 8 vCPUs (AMD EPYC, Intel Xeon).", "a film's single points in VASP, in r²SCAN+rVV10, r²SCAN, PBEsol and the LDA, with Bader's charges by critic2, 2 runs (48 to 60 atoms): 763 to 930 s each on 16 vCPUs (Intel Xeon).", "a film's one-shot HSE06 single point in VASP, after one in r²SCAN+rVV10, 2 runs (48 to 60 atoms): 513 to 799 s each on 16 vCPUs (AMD EPYC, Intel Xeon).", "a film's HSE06 single point in VASP, after one in r²SCAN+rVV10, 2 runs (48 to 60 atoms): 3,993 to 4,561 s each on 32 vCPUs (AMD EPYC, Intel Xeon).", "a crystal's single points in VASP, in r²SCAN+rVV10, r²SCAN, PBEsol and the LDA, with Bader's charges by critic2 (12 atoms): 218 s on 8 vCPUs (AMD EPYC).", "a crystal's one-shot HSE06 single point in VASP, after one in r²SCAN+rVV10, 3 runs (12 atoms): 122 to 210 s each on 8 vCPUs (AMD EPYC).", "a crystal's HSE06 single point in VASP, after one in r²SCAN+rVV10 (12 atoms): 890 s on 16 vCPUs (AMD EPYC).", "a crystal's single points in VASP, in r²SCAN+rVV10, r²SCAN, PBEsol and the LDA, with Bader's charges by critic2, 2 runs (12 atoms): 169 to 322 s each on 16 vCPUs (AMD EPYC).", "a crystal's HSE06 single point in VASP, after one in r²SCAN+rVV10, 2 runs (12 atoms): 929 to 1,161 s each on 32 vCPUs (AMD EPYC).", "a molecule's r²SCAN+rVV10 relaxation in VASP, and its single points in the other functionals (3 atoms): 457 s on 16 vCPUs (AMD EPYC)."]}